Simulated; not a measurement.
{"formula": "BiIn2GaS6", "space_group": "P2_1/m", "property": "Seebeck coefficient against doping and temperature", "of": {"carriers": "holes"}, "method": {"name": "Boltzmann equation at a constant relaxation time, on r²SCAN's bands with spin–orbit coupling and without rVV10", "program": "The DFT code and BoltzTraP2 26.3.1", "known_error": "In our only tests with gaps over 1 eV in r²SCAN, on three oxides and TiCoSb, whose gaps reach 2.2 eV, it fell short of all 14 measured coefficients, typically by a third. Our checks add no k-points between the lines that a note describes, so a value can occasionally be off by several times what they show, above all where many bands cross near an edge, as in a supercell."}, "notes": ["Each mass is that of one parabolic band with as many holes and the same conductivity or Seebeck coefficient.", "The values without an axis are for grains of all orientations side by side. In so low a symmetry the axes are the conductivity's principal ones, which are found anew at each doping and temperature.", "While one sign of carrier conducts, the coefficient depends on how the relaxation time changes with energy, and not on its length. The second set of values has scattering in proportion to the density of states, which in doped crystals missed measurements by more, nearly always falling short, and sometimes had the wrong sign.", "Doping only moves the Fermi level in the static crystal's bands, which is crude at 10²¹ per cm³. Phonon drag and polarons are left out, and whether the crystal can be so doped or so heated isn't calculated.", "The remaining notes are on the crystal's structure and ground state.", "Without spin–orbit coupling, the gap in r²SCAN+rVV10 of a compound of Pb, Bi or Po can be far wider than the real one, as it is in PbTe and Bi₂Te₃.", "With spin–orbit coupling a gap in r²SCAN+rVV10 is usually too narrow, so it needn't be nearer the real one than the gap without."], "caution": "Some of these results are doubtful; see the notes after them.", "structure": {"cell": {"a": 11.186, "b": 3.8, "c": 12.283, "beta": 116.81}, "sites": [["Bi", "2e", 0.0936, 0.25, 0.388], ["In", "2e", 0.2401, 0.25, 0.7764], ["In", "2e", 0.4498, 0.25, 0.3563], ["Ga", "2e", 0.6666, 0.25, 0.9058], ["S", "2e", 0.0109, 0.25, 0.7803], ["S", "2e", 0.2381, 0.25, 0.1309], ["S", "2e", 0.4584, 0.25, 0.7336], ["S", "2e", 0.6418, 0.25, 0.0769], ["S", "2e", 0.656, 0.25, 0.5688], ["S", "2e", 0.8593, 0.25, 0.396]], "relaxed_in": "r²SCAN+rVV10", "starting_structure": "a calculated one from the Materials Project"}, "values": {"net_doping_per_cm3": [1e+18, 1e+19, 1e+20, 1e+21], "seebeck_coefficient_microvolt_per_K": {"300 K": [667, 469, 273, 86], "600 K": [736, 538, 340, 149], "900 K": [780, 582, 384, 190]}, "seebeck_coefficient_with_scattering_by_density_of_states_microvolt_per_K": {"300 K": [619, 421, 232, 90], "600 K": [710, 512, 315, 126], "900 K": [748, 550, 352, 156]}, "seebeck_coefficient_by_axis_microvolt_per_K": {"best conducting": {"300 K": [676, 478, 282, 90], "600 K": [745, 546, 348, 157], "900 K": [787, 588, 390, 196]}, "second": {"300 K": [659, 460, 265, 82], "600 K": [725, 527, 329, 136], "900 K": [764, 566, 368, 173]}, "third": {"300 K": [658, 460, 263, 77], "600 K": [741, 543, 346, 165], "900 K": [810, 612, 415, 230]}}, "conductivity_over_relaxation_time_1e18_per_ohm_m_s": {"300 K": [0.017, 0.17, 1.6, 12], "600 K": [0.012, 0.12, 1.2, 10], "900 K": [0.0098, 0.098, 0.97, 8.8]}, "conductivity_over_relaxation_time_by_axis_1e18_per_ohm_m_s": {"best conducting": {"300 K": [0.024, 0.24, 2.3, 18], "600 K": [0.018, 0.18, 1.8, 16], "900 K": [0.015, 0.15, 1.5, 14]}, "second": {"300 K": [0.023, 0.23, 2.2, 16], "600 K": [0.015, 0.15, 1.5, 13], "900 K": [0.012, 0.12, 1.1, 10]}, "third": {"300 K": [0.0043, 0.043, 0.41, 2.8], "600 K": [0.0029, 0.029, 0.29, 2.5], "900 K": [0.0026, 0.026, 0.25, 2.4]}}, "undoped_seebeck_coefficient_microvolt_per_K": {"900 K": -386}, "undoped_seebeck_coefficient_with_scattering_by_density_of_states_microvolt_per_K": {"900 K": -910}, "undoped_seebeck_coefficient_by_axis_microvolt_per_K": {"best conducting": {"900 K": -586}, "second": {"900 K": 438}, "third": {"900 K": -496}}, "undoped_conductivity_over_relaxation_time_1e18_per_ohm_m_s": {"900 K": 7.1e-05}, "undoped_conductivity_over_relaxation_time_by_axis_1e18_per_ohm_m_s": {"best conducting": {"900 K": 0.00015}, "second": {"900 K": 3.9e-05}, "third": {"900 K": 2.5e-05}}, "undoped_carriers_of_each_sign_per_cm3": {"900 K": 2300000000000000.0}, "fermi_level_below_the_valence_band_top_eV": {"300 K": [-0.14, -0.08, -0.02, 0.06], "600 K": [-0.34, -0.22, -0.1, 0.04], "900 K": [-0.56, -0.38, -0.2, 0.0]}, "conductivity_mass_in_electron_masses": {"300 K": [1.6, 1.6, 1.7, 2.3], "600 K": [2.3, 2.3, 2.4, 2.7], "900 K": [2.9, 2.9, 2.9, 3.2]}, "seebeck_mass_in_electron_masses": {"300 K": [3.8, 3.8, 3.8, 3.0], "600 K": [3.3, 3.3, 3.3, 3.0], "900 K": [3.1, 3.1, 3.1, 2.9]}, "highest_power_factor_over_relaxation_time_1e10_W_per_m_K2_s": {"300 K": 15, "600 K": 24, "900 K": 32}, "doping_at_that_power_factor_per_cm3": {"300 K": 3e+20, "600 K": 7e+20, "900 K": 1e+21}, "seebeck_coefficient_at_that_power_factor_microvolt_per_K": {"300 K": 184, "600 K": 179, "900 K": 190}, "gap_of_these_bands_eV": 1.92}, "ground_state": {"method": "r²SCAN+rVV10", "program": "dft", "energy_above_hull_meV_per_atom": 0, "magnetic_order": "none"}, "notes_on_the_results": {"notes": ["The bands have a gap of 1.92 eV, against a gap of 2.24 eV without spin–orbit coupling.", "Within 0.3 eV of their top, the valence bands have maxima at a point near k = (0.5, 0.24, −0.5) (2 valleys), at Γ (one valley, 0.01 eV lower), at a point near k = (0.5, 0.11, 0) (2 valleys, 0.10 eV lower), at a point near k = (0.5, 0.16, −0.5) (2 valleys, 0.17 eV lower) and further off at other points. Here k is in the reciprocal axes of the conventional cell. Valleys with a barrier of under 15 meV between them count as one. Where two bands cross, the interpolation can make the crossing look like a valley.", "The sums count the calculated bands' states within 1.2 eV of the band edges, with BoltzTraP2's limit on the Fermi function's argument (fd._FD_XMAX) set to 60. For the second set, our script finds the mean squared velocity at each energy in bins of 0.005 meV, on up to eight randomly shifted k-meshes.", "BoltzTraP2 interpolated the bands from 3,279 k-points that symmetry leaves distinct, and misses further points near the edges by about 1 meV. The crystal's lattice planes lie up to 11.0 Å apart, so each k-point near a band edge was put on a line of 16 across the zone, at right angles to those planes. As a check, the sums were repeated with lines of half as many, and with a Fourier series that is smoother from one line to the next, each time with other random shifts. That changes the given tables of Seebeck coefficients and conductivities by 1% or less, with a coefficient's size taken as at least 86 μV/K and at most 500.", "The undoped values hang on the gap, and the coefficient above all on the assumption that electrons and holes have the same relaxation time. At 900 K they hold only for a perfect crystal, since a real one's defects can outnumber so few carriers. At 300 and 600 K so few carriers cross the gap that they aren't given.", "The highest power factor is sought among the dopings of 10¹⁷ to 10²¹ per cm³ that give the coefficient the carriers' own sign, and leave the Fermi level within 0.5 eV of the gap. At 900 K it is still rising at one of those limits."]}, "run_times": {"this_property": ["r²SCAN single point, 2 runs (20 atoms): 8 s (24 k-points) and 22 s (84 k-points) on 4 vCPUs (AMD EPYC 9R45).", "r²SCAN single point with band energies, 4 runs (20 atoms, 24 k-points): from 17 s (bands at 45 k-points) to 27 s (bands at 57 k-points) on 4 vCPUs, summing to 85 s.", "r²SCAN+SOC single point with band energies, 4 runs (20 atoms, 24 k-points): from 28 s (bands at 28 k-points) to 1.8 min (bands at 176 k-points) on 16 vCPUs (AMD EPYC), summing to 4.2 min.", "r²SCAN+SOC single point with band energies, 14 runs (20 atoms, 24 k-points): from 1.9 min to 14 min (both of those: bands at 205 k-points) on 16 vCPUs (Intel Xeon), summing to 50 min.", "BoltzTraP2, band interpolation and Boltzmann transport, 3 runs (20 atoms, 20 bands): from 24 s (1,651 irreducible k-points) to 98 s (3,279 irreducible k-points) on 4 vCPUs (AMD EPYC), summing to 3.0 min.", "BoltzTraP2, band interpolation and search for valleys (20 atoms, 20 bands, 416 irreducible k-points): 4 s on 4 vCPUs (AMD EPYC).", "Together these used 15 vCPU-hours."]}}